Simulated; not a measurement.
{"formula": "MgPd6Au2", "space_group": "P4_2/mnm", "property": "Mössbauer parameters", "of": {"nucleus": "197Au"}, "method": {"name": "r²SCAN", "program": "dft", "known_error": "Those of linear gold(I) were 11 to 38% too small, and those of square-planar gold(III) up to 1.9 mm/s off, most of all where the measured one is near zero."}, "notes": ["Spin–orbit coupling is left out, which can move the gradients at and beside Au. In our tests it moved some heavy elements' by next to nothing, and Bi's in Bi₂Se₃ by over half."], "structure": {"cell": {"a": 8.403, "c": 3.967}, "sites": [["Mg", "2a", 0, 0, 0], ["Pd", "4f", 0.3342, 0.3342, 0], ["Pd", "8i", 0.0003, 0.3336, 0], ["Au", "4g", 0.3329, 0.6671, 0]], "relaxed_in": "r²SCAN", "starting_structure": "a calculated one from the Alexandria database"}, "values": {"sites": {"Au": {"isomer_shift_mm_per_s": null, "quadrupole_splitting_mm_per_s": -0.7, "Vzz_1e21_V_per_m2": -6.53, "asymmetry": 0.22, "Vzz_axis": "at right angles to c"}}}, "ground_state": {"method": "r²SCAN", "program": "dft", "energy_above_hull_meV_per_atom": 0, "magnetic_order": "none"}, "notes_on_the_results": {"notes": ["The parameters are for atoms at rest. Velocities are for the γ ray of 77.3 keV. The splitting has the sign of eQVzz, for the ground level's tabulated quadrupole moment Q of +547 mb (Stone, IAEA, INDC(NDS)-0833, 2021).", "At Au the isomer shift comes out as +1.85 mm/s.", "By Löwdin's projections in the DFT code, Au's d orbitals hold 9.74 electrons, and dxy + dx²−y² − (dxz + dyz)/2 − dz² is +0.02, with z along the axis of Vzz. These counts move charge from anions to cations, so they compare only between sites with like neighbours, and to about 0.03 electron. A positive imbalance makes Vzz more positive, but uneven p orbitals, which aren't counted, often outweigh it.", "The isomer shift is against a source in Pt, from the density at the nucleus by a straight line that is fitted to the measured shifts of 12 sites. It misses those by nearly a fifth of their range, so the shift isn't given as a value."]}, "run_times": {"this_property": ["r²SCAN single point with electric field gradients (18 atoms, 704 k-points): 2.4 min on 4 vCPUs (Intel Xeon).", "r²SCAN single point with electric field gradients on a coarser k-mesh as a check (18 atoms, 350 k-points): 74 s on 4 vCPUs (Intel Xeon).", "r²SCAN single point (18 atoms, 350 k-points): 39 s on 16 vCPUs (Intel Xeon).", "Together these used 25 vCPU-minutes."]}}